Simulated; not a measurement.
{"formula": "MgF2", "space_group": "Pbcn", "property": "point defect", "of": {"defect": "Li on Mg's site"}, "method": {"name": "r²SCAN supercell at one k-point, searched from several starting structures in PBEsol, corrected for its size, and set against HSE06's band edges", "program": "VASP 6.6.1, with our DFT code for the band edges and the permittivity, and pydefect 0.10.1 for the correction", "known_error": "Twenty-four acceptors' levels were 0.26 eV from measured ones on average, and mostly too deep; formation energies were 0.5 eV off for Schottky and Frenkel pairs, nearly all in halides, and a like calculation of neutral oxygen vacancies was 0.8 eV off."}, "notes": ["Charges from +1 to −1 were calculated, in a supercell of 96 atoms whose images lie 10.7 Å apart. There, at one mean-value k-point, away from Γ, VASP relaxed seven defect structures with PBEsol, and then, with r²SCAN, the best at each charge that the defect held. A relaxation stops, often at its first step in the second functional, once it is predicted to gain under 4 meV more in the first or 8 meV in the second, and that gain is counted. One that runs out of steps may have up to 50 meV left. The size correction (after Kumagai and Oba) uses a static permittivity of 5.3 to 5.5 by axis.", "Only the nearest neighbours are listed, so longer bonds may be left out.", "The remaining notes are on the crystal's structure and ground state.", "The gap of a halide in r²SCAN is typically 25 to 35% too narrow, by our tests."], "caution": "Some of these results are doubtful; see the notes after them.", "values": {"stable_charges": null, "transition_levels": null, "formation_energy_with_fermi_level_at_valence_band_top_eV": null, "formation_energy_with_fermi_level_in_mid_gap_eV": null}, "structure": {"cell": {"a": 4.582, "b": 5.554, "c": 5.045}, "sites": [["Mg", "4c", 0, 0.1565, 0.25], ["F", "8d", 0.2297, 0.1151, 0.5822]], "relaxed_in": "r²SCAN", "starting_structure": "a calculated one from the Materials Cloud three-dimensional crystals database, as copied in the data set Massive Atomic Diversity"}, "ground_state": {"method": "r²SCAN", "program": "our DFT code", "energy_above_hull_meV_per_atom": 7, "magnetic_order": "none"}, "notes_on_the_results": {"notes": ["The band edges are HSE06's, by our DFT code, 9.7 eV apart. Aligned by the mean electrostatic potential, HSE06's valence-band top lies 1.11 eV below r²SCAN's, and its conduction-band bottom 0.31 eV above r²SCAN's, whose gap is 8.25 eV with the supercell's settings. Unless it is said below, a deep level stays put while those edges move, so its depth changes by that edge's shift.", "The defect's levels aren't settled, since at a charge of +1 a run didn't finish or didn't settle.", "The study goes on without counting those runs of the defect, so none of the numbers below is settled. As the Fermi level rises through the gap, the defect's charge goes from 0 to −1. (0/−1) lies 3.23 eV above the valence-band top and 6.43 eV below the conduction-band bottom: its hole traps itself on a pair of F that were 2.78 Å apart. That comes from the closed shell's own orbital, counted from the band edge, which avoids the self-interaction that spreads such a carrier. This level moves with that edge, so HSE06's shift is no part of its depth. A missing state could only deepen the acceptor level.", "At a charge of −1, it has 6 F at 1.99 to 2.10 Å, where Mg had 6 F at 1.96 to 2.02 Å. At a charge of 0 the defect has the trapped hole. It is shared by two F, which close from 2.78 to 1.99 Å and hold 49% of its orbital each.", "Formation energy, not settled: −0.84 eV with the Fermi level in mid-gap (0.76 eV at the valence-band top and −5.67 eV at the conduction-band bottom), under the conditions of growth that favour the defect most, with chemical potentials, counted from the elements at 0 K, of −5.25 eV for Li and −9.30 eV for Mg, in equilibrium with F₂ gas at 1000 K and 1 bar and solid LiF from the Materials Project. Where the energy is below zero, the defect would form until it had moved the Fermi level.", "At a charge of 0 the defect can capture an electron from the conduction-band bottom, which frees 6.43 eV. Its luminescence isn't settled, since its levels aren't, so these numbers are only for information. The atoms then move, by 3.4 amu^½ Å in mass-weighted distance, and give 2.77 eV to phonons, so the emission peaks at 3.66 eV. Of that relaxation, 0.61 eV is the correction for the cell's size, mostly for the ions' polarisation beyond it. The motion and its forces are only those within the cell. By the forces that set off that motion, the phonons' mean energy is 61 meV, and so the Huang–Rhys factor is 45. That makes the band 0.97 eV wide at half its height in the cold, and 1.07 eV at 300 K. The two states' parabolas cross 1.2 eV up, which is the classical barrier to capture without light. Any error in HSE06's gap passes into these energies.", "At a charge of +1 at least one starting structure didn't settle, or rearranged the whole cell, and is left out.", "These further numbers aren't settled. A state at a charge of +1 isn't counted, since this method can't put a further, loosely held hole on the same footing as the trapped first one. If it is counted, then by r²SCAN's own states, at +1, 0 and −1, without the trapped one, (+1/0) lies 0.91 eV above the valence-band top.", "The remaining notes are on the crystal's structure and ground state.", "The crystal lies 7 meV per atom above another structure of this formula, one from the Materials Project in space group P4_2/mnm."]}, "run_times": {"this_property": ["Our DFT code, r²SCAN single point (12 atoms, 72 k-points): 3 s on 4 vCPUs (AMD EPYC 9R05).", "Our DFT code, HSE06 single point with band energies (12 atoms, 54 k-points, bands at 1 k-point): 17 s on 16 vCPUs (AMD EPYC).", "Our DFT code, r²SCAN single point with band energies (12 atoms, 192 k-points, bands at 4 k-points): 9 s on 4 vCPUs (AMD EPYC).", "Our DFT code, r²SCAN DFPT Γ-point phonons, permittivity and Born charges with their ground state (12 atoms, 72 k-points, further k-points of its own for the field's response): 13 s on 16 vCPUs (AMD EPYC).", "pydefect, finite-size charge corrections, 15 runs: 2 to 3 s each on 4 vCPUs (AMD EPYC), summing to 42 s.", "Its runs, timed or not, include those on the perfect crystal, and any on an element, but not those behind its hull of competing phases."]}}